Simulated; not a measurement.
{"formula": "Tl2MnBr5", "space_group": "P4/mmm", "property": "magnetocrystalline anisotropy and orbital moments", "method": {"name": "r²SCAN with spin–orbit coupling, by second variation with a local stand-in for r²SCAN's exchange–correlation kernel in the spins' response", "program": "dft", "known_error": "On 20 ferromagnetic metals in our tests, given their measured structures and orders, it had the measured easy direction for 15 and the anisotropy constant within a factor of two for 10, but another order can reverse its sign."}, "notes": ["The finest k-mesh has 2,000 points, with 146 empty bands and a smearing of 0.1 eV.", "An element's sites are numbered as they come in the structure.", "The remaining notes are on the crystal's structure and ground state.", "r²SCAN+U+rVV10 can choose the wrong magnetic order, or give one to a crystal that really has none."], "caution": "The crystal's structure or ground state is in some doubt; see the notes after the results.", "structure": {"cell": {"a": 7.149, "c": 5.084}, "sites": [["Tl", "2e", 0, 0.5, 0.5], ["Mn", "1a", 0, 0, 0], ["Br", "1b", 0, 0, 0.5], ["Br", "4j", 0.2507, 0.2507, 0]], "relaxed_in": "r²SCAN+U+rVV10 (U = 1.7 eV on Mn)", "starting_structure": "a calculated one, made by putting other elements into a structure from the Materials Project or the Crystallography Open Database and relaxing it with the learned potential PET-OMat"}, "values": {"anisotropy_constant_MJ_per_m3": null}, "ground_state": {"method": "r²SCAN+U+rVV10", "program": "dft", "energy_above_hull_meV_per_atom": 98, "magnetic_order": "ferromagnetic"}, "notes_on_the_results": {"notes": ["None of the figures below is given as a value, since it is an oxide or a halide that comes out as a metal, which is often false and then spoils the anisotropy.", "Spin–orbit coupling is added to the collinear state by second variation. In r²SCAN the spin moments within atomic spheres are Mn 3.91, Br2 −0.04 μB. This calculation leaves out the U, so its moments and gap differ from the ground state's. The net spin moment gives μ₀M = 0.18 T.", "The easy axis comes out as c. Spins at right angles to it, along a, cost 0.276 meV per magnetic atom more, so K = 0.170 MJ/m³, to within about 0.006 from the k-points and their smearing.", "Orbital moments within atomic spheres, in second variation, with the spins along c and then along a, and positive where parallel to the atom's spin: Mn 0.033 and 0.021; Br1 0.001 and −0.006; Br2 0.011 and 0.005 μB.", "The remaining notes are on the crystal's structure and ground state.", "The Mn ions lie on a symmetry axis and, by a rough count from the net moment, may have their d level partly filled. Uniform strains that split it led to no clearly lower state, but no run started from a Jahn–Teller distortion that alternates from ion to ion. So r²SCAN+U+rVV10 could have missed a gap that needs such a distortion, or an order of the orbitals or charges.", "The crystal comes out as a metal with its U, which suits insulators: a U favours moments, and an order of charges or orbitals that would open a gap can be missed."]}, "run_times": {"this_property": ["r²SCAN single point with force-theorem magnetic anisotropy, 2 runs (8 atoms, 250 k-points, spin-polarised): 64 s and 2.6 min (2,000-point k-mesh for the non-self-consistent bands) on 16 vCPUs (Intel Xeon).", "pymatgen, Ewald sums of magnetic dipoles: 1 s on 4 vCPUs (AMD EPYC).", "Together these used 58 vCPU-minutes."]}}